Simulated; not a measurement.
{"formula": "La3O4Te", "space_group": "P4/mmm", "property": "orbital make-up of the electronic states", "method": {"name": "r²SCAN, with Löwdin's projections of the states", "program": "our DFT code", "known_error": "In our tests on 61 crystals, our DFT code and VASP agreed within 0.05 eV on a centre and 1 point on a share nine times in ten, but another choice of orbitals often changes a share by 10 to 60% of itself, and typically moves a centre by 0.1 eV, or by 0.3 for an early metal's d and 0.7 for a metal's p."}, "notes": ["Our DFT code projects the states on free atoms' orbitals, made orthogonal by Löwdin's method, and our own script averages over energy, so counts and shares are approximate.", "A shell's centre is the mean energy of the middle 80% of its filled states, over all its element's atoms, and its marks are the means around their 10% and 90% points. Its count includes its share of the bonds, so a formally empty shell has one too.", "What a shell has below the lowest energy that is counted, as in the 2s bands of N, O and F, is left out, so its count can be short.", "Energies are from the Fermi level, and states are counted down to −12 eV, or −17 for Te 5s. A shell may have gaps between its marks, so its centre is a mean and needn't be a level. Weight in a distant band can pull a mark far out, and the centre too.", "Densities of states are of both spins, and are converged to about 5%, except beside narrow peaks and in dips. Those at the Fermi level are averaged over about 0.1 eV, so beside a steep edge they take in its tail.", "The rest of the states lies in shells that aren't named, such as most elements' outer s, or in no orbital, as between the atoms. Most metals' empty p shells aren't projected on, so their neighbours' counts and shares take in part of that weight.", "The d shell of La is wide enough to take in part of the neighbours' states, so its weight in the filled states and at the Fermi level can be too high.", "The f shell of La is empty in the free atom, so its count is mixed in from other states, and its weight in the filled states and at the Fermi level depends much on the projection.", "These states are calculated without spin–orbit coupling, which would split Te 5p."], "structure": {"cell": {"a": 4.09, "c": 10.124}, "sites": [["La", "1a", 0, 0, 0], ["La", "2h", 0.5, 0.5, 0.2504], ["O", "4i", 0, 0.5, 0.1469], ["Te", "1b", 0, 0, 0.5]], "relaxed_in": "r²SCAN", "starting_structure": "a calculated one from the Alexandria database"}, "values": {"filled_shells": {"La 5d": {"electrons_per_atom": 1.3, "centre_eV": -1.76, "lower_mark_eV": -2.6, "upper_mark_eV": -0.7}, "La 4f": {"electrons_per_atom": 0.2, "centre_eV": -0.88, "lower_mark_eV": -2.0, "upper_mark_eV": -0.2}, "O 2p": {"electrons_per_atom": 4.7, "centre_eV": -1.23, "lower_mark_eV": -2.3, "upper_mark_eV": -0.3}, "Te 5s": {"electrons_per_atom": 1.8, "centre_eV": -9.89, "lower_mark_eV": -10.2, "upper_mark_eV": -9.6}, "Te 5p": {"electrons_per_atom": 4.4, "centre_eV": -1.21, "lower_mark_eV": -2.4, "upper_mark_eV": -0.4}}, "states_at_the_fermi_level_per_eV_per_atom": 0.33, "mean_states_per_eV_per_atom_in_ranges_from_the_fermi_level": {"−1.5 to 0 eV": 1.39, "−0.3 to 0 eV": 1.2, "0 to 0.3 eV": 0.2, "0 to 1.5 eV": 0.084}, "shares_at_the_fermi_level_percent": {"O 2p": 60, "Te 5p": 31, "La 4f": 4, "La 5d": 1, "the rest": 3}, "states_at_the_fermi_level_per_eV_per_atom_of_its_element": {"La 5d": 0.012, "La 4f": 0.032, "O 2p": 0.39, "Te 5s": 0.006, "Te 5p": 0.82}}, "ground_state": {"method": "r²SCAN", "program": "our DFT code", "energy_above_hull_meV_per_atom": 102, "magnetic_order": "none"}, "notes_on_the_results": {"notes": ["Within 1.5 eV of the Fermi level the density of states, per eV and atom and averaged over about 0.1 eV, is highest (1.78) at −0.70 eV. It stays above half of that from −2.43 to −0.08 eV, which reaches beyond those 1.5 eV. Within 1.5 eV of the Fermi level it is lowest (0.000) at the upper end of that range."]}, "run_times": {"this_property": ["Our DFT code, r²SCAN single point with density of states (8 atoms, 324 k-points, 1,792-point k-mesh for the density of states): 23 s on 16 vCPUs (Intel Xeon)."]}}